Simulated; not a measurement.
{"formula": "TlAg3MnSe4", "space_group": "P-43m", "property": "plasma frequency and Fermi velocity", "method": {"name": "r²SCAN+rVV10", "program": "The DFT code and BoltzTraP2 26.3.1", "known_error": "In our tests on 28 metals, its plasma frequencies missed the measured ones by 13% in the median and were mostly too high, most of all in the magnets Fe and FeSn, at 1.7 and 2.6 times the measured."}, "notes": ["BoltzTraP2 interpolated the bands from 44 irreducible k-points. The sums over the Fermi surface are at 300 K, without spin–orbit coupling. The plasma frequency is Drude's, unscreened. All electrons are taken to have one mean free path λ, which isn't calculated. Correlations that make electrons heavier are left out.", "These are the figures of the magnetic order that is given, and can change much with that order.", "The remaining notes are on the crystal's structure and ground state.", "r²SCAN+rVV10 can give a metal moments that are too large, or that the real one lacks, and can choose the wrong order."], "caution": "The crystal's structure or ground state is in some doubt; see the notes after the results.", "values": {"plasma_frequency_eV": 1.92, "rms_fermi_velocity_1e5_m_per_s": 2.9, "resistivity_times_mean_free_path_1e-16_ohm_m2": 43.9, "spin_polarisation_of_current_percent": 100}, "structure": {"cell": {"a": 6.243}, "sites": [["Tl", "1a", 0, 0, 0], ["Ag", "3c", 0, 0.5, 0.5], ["Mn", "1b", 0.5, 0.5, 0.5], ["Se", "4e", 0.2737, 0.2737, 0.2737]], "relaxed_in": "r²SCAN+rVV10", "starting_structure": "a calculated one from the Open Quantum Materials Database"}, "ground_state": {"method": "r²SCAN+rVV10", "program": "dft", "energy_above_hull_meV_per_atom": 126, "magnetic_order": "ferromagnetic"}, "notes_on_the_results": {"notes": ["The mean plasma frequency is 1.92 eV for the majority spin and 0.04 eV for the minority spin, which add in squares. In these sums the two spins have 0.46 and 0.00 states per eV and atom. With one relaxation time, the current's spin polarisation is 100%, in favour of the majority spin.", "The remaining notes are on the crystal's structure and ground state.", "The Mn ions lie on a symmetry axis and, by a rough count from the net moment, may have their d level partly filled. Uniform strains that split it led to no clearly lower state, but no run started from a Jahn–Teller distortion that alternates from ion to ion. So r²SCAN+rVV10 could have missed a gap that needs such a distortion, or an order of the orbitals or charges."]}, "run_times": {"this_property": ["r²SCAN+rVV10 single point with band energies, 3 runs (9 atoms, 500 k-points, spin-polarised): from 21 s (bands at 28 k-points) to 2.2 min (bands at 320 k-points) on 16 vCPUs (Intel Xeon), summing to 3.0 min.", "BoltzTraP2, band interpolation and Boltzmann transport, 2 runs (9 atoms, 11 bands): 3 s (28 irreducible k-points) and 4 s (44 irreducible k-points) on 4 vCPUs (AMD EPYC).", "Together these used 48 vCPU-minutes."]}}